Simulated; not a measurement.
{"formula": "Ba2InAlTe5", "space_group": "Cmc2_1", "property": "relaxed structure and formation energy", "method": {"name": "r²SCAN+rVV10", "program": "dft"}, "notes": ["A learned potential took the relaxation's first steps, and DFT finished it. No distortion of lower symmetry was looked for, except any that an order of spins or orbitals brings, so the crystal may be unstable against one.", "The values with spin–orbit coupling rest on a further run, with no atom moved. All the others leave it out.", "The hull is built from a list of measured and predicted phases of these elements, in the same method. Most of those were relaxed by a learned potential and then loosely by DFT, which in a few left the potential's cell as it was.", "A label such as Ba1 counts that element's sites, in the structure's order.", "The formation energy is relative to bcc Ba, fcc In, fcc Al and trigonal Te.", "Our list of phases has no other structure of this formula, so none was compared.", "Without spin–orbit coupling, a narrow gap in r²SCAN+rVV10 of a compound of Sb, Te, Hg or Tl can be too wide as well as too narrow.", "With spin–orbit coupling a gap in r²SCAN+rVV10 is usually too narrow, so it needn't be nearer the real one than the gap without."], "structure": {"cell": {"a": 4.383, "b": 21.186, "c": 13.645}, "sites": [["Ba", "4a", 0, 0.1143, 0], ["Ba", "4a", 0, 0.1195, 0.3861], ["In", "4a", 0, 0.2279, 0.6598], ["Al", "4a", 0, 0.4344, 0.2364], ["Te", "4a", 0, 0.043, 0.6301], ["Te", "4a", 0, 0.2813, 0.0152], ["Te", "4a", 0, 0.3153, 0.301], ["Te", "4a", 0, 0.3581, 0.692], ["Te", "4a", 0, 0.4946, 0.4012]], "relaxed_in": "r²SCAN+rVV10", "before_relaxation": {"source": "a calculated one from the Alexandria database", "space_group": "Cmc2_1", "cell": {"a": 4.427, "b": 21.694, "c": 13.753}, "sites": [["Ba", "4a", 0, 0.1144, 0], ["Ba", "4a", 0, 0.1173, 0.3865], ["In", "4a", 0, 0.228, 0.6571], ["Al", "4a", 0, 0.435, 0.2338], ["Te", "4a", 0, 0.0411, 0.6279], ["Te", "4a", 0, 0.28, 0.0108], ["Te", "4a", 0, 0.3179, 0.2968], ["Te", "4a", 0, 0.3565, 0.6922], ["Te", "4a", 0, 0.4935, 0.4001]]}}, "values": {"formation_energy_eV_per_atom": -1.215, "energy_above_hull_meV_per_atom": 40, "cohesive_energy_eV_per_atom": 3.81, "band_gap_eV": 1.04, "gap_is_direct": true, "least_direct_gap_eV": 1.04, "density_g_per_cm3": 5.53, "volume_Å3_per_atom": 35.19, "magnetic_order": "none", "formation_energy_with_spin_orbit_eV_per_atom": -1.209, "band_gap_with_spin_orbit_eV": 0.8, "least_direct_gap_with_spin_orbit_eV": 0.82, "dimensions_of_bonding": 3, "is_polar": true, "nearest_neighbours_Å": {"Al–Te": 2.58, "In–Te": 2.79, "Ba–Te": 3.44}, "neighbours": {"Ba1": "8 Te at 3.46 to 3.79 Å", "Ba2": "8 Te (7 at 3.44 to 3.70 and 1 at 4.31 Å) [1 more Te at 4.90 Å]", "In": "5 Te (1 at 2.79, 2 at 2.96 and 2 at 3.06 Å) [InTe₅ square pyramid]", "Al": "4 Te (1 at 2.58 and 3 at 2.67 Å) [AlTe₄ tetrahedron, angles 100 to 113°]", "Te1": "2 Al at 2.67 Å (110° apart) and 2 Ba at 3.70 and 3.78 Å", "Te2": "2 In at 2.96 Å (96° apart) and 3 Ba (2 at 3.51 and 1 at 3.54 Å)", "Te3": "1 Al at 2.67 Å, 2 In at 3.06 Å and 3 Ba (2 at 3.79 and 1 at 4.31 Å)", "Te4": "1 In at 2.79 Å and 4 Ba at 3.47 Å", "Te5": "1 Al at 2.58 Å and 4 Ba (2 at 3.44 and 2 at 3.46 Å)"}, "lowest_mixture_of_other_formulas": [{"formula": "BaAl2Te4", "space_group": "P4/nbm", "share_of_atoms": 0.389, "formation_energy_eV_per_atom": -1.061, "structure_is_from": "the Materials Project"}, {"formula": "BaIn2Te4", "space_group": "Cccm", "share_of_atoms": 0.389, "formation_energy_eV_per_atom": -0.959, "structure_is_from": "the Materials Project"}, {"formula": "BaTe", "space_group": "Fm-3m", "share_of_atoms": 0.222, "formation_energy_eV_per_atom": -2.114, "structure_is_from": "the Materials Project"}], "energy_above_that_mixture_meV_per_atom": 40}, "notes_on_the_results": {"notes": ["Through its 8 Te, Ba1 shares faces with 3 Ba, edges with 3 Ba, 3 In and 2 Al, and corners with 4 Ba, 2 In and 2 Al. Through its 8 Te, Ba2 shares faces with 3 Ba, edges with 3 Ba and 3 In, and corners with 4 Ba, 2 In and 5 Al. Through its 5 Te, In shares edges with 6 Ba and 2 In, and corners with 4 Ba and 2 Al. Through its 4 Te, Al shares edges with 2 Ba, and corners with 7 Ba, 2 In and 2 Al (Al–Te–Al 110°).", "No moments survive from a start with parallel spins.", "The band gap is direct, at Γ."], "on_the_method": {"known_error": "On compounds with a large volume per atom in our tests, it missed measured formation enthalpies by 0.06 eV per atom and volumes by 1.7% on average. Its competing phases and elements may have used any of our builds. Put on one zero, their energies agreed within 0.13 meV per atom in nine of ten, but about one magnetic run in fifty ended in another state."}}, "run_times": {"relaxation_and_ground_state": ["The learned potential PET-MAD, first guess at the structure, which DFT may not use (18 atoms): 12 s on 4 vCPUs (AMD EPYC).", "r²SCAN+rVV10 single point, 2 runs (18 atoms): 12 s (10 k-points) and 42 s (20 k-points, spin-polarised) on 4 vCPUs (AMD EPYC).", "r²SCAN+rVV10 relaxation, 2 runs (18 atoms): 21 s (81 k-points, 2 steps) and 37 s (40 k-points, 8 steps) on 16 vCPUs (AMD EPYC).", "r²SCAN+rVV10 single point with band energies, 2 runs (18 atoms, 20 k-points): 16 s (bands at 26 k-points) and 17 s (bands at 18 k-points) on 16 vCPUs (AMD EPYC).", "r²SCAN+rVV10+SOC single point with band energies, 2 runs (18 atoms, 10 k-points): 30 s (bands at 9 k-points) and 30 s (with a search for the band edges over many further k-points) on 16 vCPUs (AMD EPYC).", "Together these used 45 vCPU-minutes."]}}